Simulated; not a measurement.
{"title": "SF₆ breaking its S–F bond, on bare Nb(110)", "sort": "an etchant's dissociation", "process": "chemical etching, by neutral molecules or atoms in a vacuum, with no ions, light or solvent", "equation": "the surface + SF₆(g) → 5 F (each on 3 Nb) + SF (on 3 Nb)", "notation": "A star marks an atom that is bound to the rest of the solid, a dot a dangling bond, and (g) one molecule or atom in the gas.", "surface": "bare Nb(110).", "molecules": ["SF₆, sulfur hexafluoride"], "series": [{"series": "A molecule breaks one of its bonds on a bare surface (the surface: bare Nb(110))", "what_changes": "the etchant", "here": "SF₆"}, {"series": "A molecule breaks one of its bonds on a bare surface (the etchant: SF₆)", "what_changes": "the surface and its site", "here": "bare Nb(110)"}], "method": {"slab": "The slab was cut from the bulk crystal, with 4 atomic layers. The lowest 2 are held at the bulk's places. For this record DFT relaxed all but the 32 held atoms of the slab's 64 (Nb₆₄), in a periodic cell of 11.41 by 11.41 Å at 109° (1.23 nm²) that is 25 Å high.", "dft": "Plane-wave PAW DFT, with a cutoff of 570 eV (around which the plane waves fade out), a 3×3 mesh of k-points centred on Γ, Gaussian smearing of 0.2 eV and a dipole correction. Each gas is one molecule in a box, at the same cutoff. Structures were converged on r²SCAN+rVV10's own forces, to 0.03 eV/Å unless a doubt says otherwise, by our optimiser, in which a learned potential only chooses the next point. Each energy is then a single point with a search for lower electronic states, magnetic ones included. The values in rev-vdW-DF2 and RPBE are such single points on r²SCAN+rVV10's structures, and not those methods' own minima or saddles. RPBE has no dispersion term, so can put a state that dispersion binds, as it does a large adsorbed molecule, far too high.", "search": "Paths were searched with the potential PET-MAD (PET-MAD-S 1.6, learned from r²SCAN without spin), with D3(BJ) added. From 3 choices of reacting atoms it relaxed 122 poses with the bonds half made, tried to climb from 3 of them to saddles, and drove the bonds from 10 other starts, and found 12 paths, repeats included. The choices were of these sorts: with only F drawn to Nb; with F drawn to Nb and S to Nb. 3 of the lowest paths were then tried in DFT. The record gives one that runs downhill from the gas if there is one, and otherwise the lowest, preferring those without side reactions. Each saddle has a negative curvature in DFT, and was followed down on both sides. A lower path, or another reaction altogether, may exist. Any barrier between the gas and the path's start wasn't searched for in DFT. Beside those counts, a second search from 20 new starts, with another learned potential, offered DFT one further path. The path that is given came from it. The lowest product was sought from poses of the whole gas, and then by 850 relaxations in another learned potential, with the fragments set down at random sites or as in like cases' products. DFT relaxed 2 of the forms that those searches gave. The times that are listed leave out those searches' runs on the potentials.", "zero_point_terms": "They are harmonic, from the vibrations of 9 atoms at and around the reacting bonds, with all the others held.", "warnings": "The optimiser's points go through the program's interface for dynamics, which can warn of a trajectory's energy whenever the search jumps to an unrelated structure. A real change of electronic state at a given structure shows against its single point, and is then listed as a doubt."}, "known_errors": ["This sort of step hasn't been checked against measurements. Where 17 saddles from the same search were set against experiments, mostly for small molecules on silicon and metals, r²SCAN+rVV10's energy from the gas was off by 0.38 eV on average (70% of their mean size), and too low in 16. In a related check of 14 measured bonds of H, O, Cl and I atoms to metals, r²SCAN+rVV10 overbound by a mean 12% (28% in the four with a halogen), where RPBE erred by 5%.", "In a random 44 steps with a whole barrier, a harder search from another seed moved that by a mean 0.04 eV (3%), and lowered no highest saddle by over 0.05 eV, but in two it found only a barrier 0.3 or 0.5 eV (5 or 48%) higher. Of eight with a partial or stray path, it lowered one by 1.05 eV (75% of those barriers' mean). Of 11 with no barrier, it gave a saddle in one. ", "Energies are electronic ones, extrapolated to no smearing, with no zero-point, thermal or entropy terms and no spin–orbit coupling. They hold for this slab and coverage, and the slab's size wasn't varied for this case."], "doubts": ["Some of these results are doubtful; see the notes after them."], "reacting_bonds": {"mechanism_searched": "One S–F bond parts. The halves were drawn towards open atoms of the surface, but are free to end anywhere, or to part further.", "site_and_mechanism": "with F drawn to Nb and S to Nb", "bonds_to_break": ["F66–S65"], "pairs_that_the_search_drew_together": ["Nb49–F66", "Nb54–S65"]}, "outcome": "One saddle was found on the path. The lowest product found with the same fragments as the path's end is 5 F (each on 3 Nb) + SF (on 4 Nb). A separate search gave no usable product with just one of the gas's bonds parted.", "values": [{"quantity": "barrier", "definition": "The energy of the saddle less that of the path's start.", "eV": {"r²SCAN+rVV10": 0.03, "rev-vdW-DF2": -0.03, "RPBE": 0.13}, "agreement": "The slab's 2 methods with dispersion lie on both sides of zero, and span 0.06 eV.", "zero_point_term_to_add_eV": {"r²SCAN+rVV10": -0.06}}, {"quantity": "saddle's energy from the gas", "definition": "The energy of the saddle less that of the reactants apart. It's negative where the saddle lies below the gas's level.", "eV": {"r²SCAN+rVV10": -0.2, "rev-vdW-DF2": -0.21, "RPBE": 0.28}, "agreement": "The slab's 2 methods with dispersion agree on the sign, and span 0.01 eV, or 5% of r²SCAN+rVV10's value. RPBE, without dispersion, has the opposite sign to r²SCAN+rVV10.", "zero_point_term_to_add_eV": {"r²SCAN+rVV10": -0.06}}, {"quantity": "reverse barrier", "definition": "The energy of the saddle less that of the path's end.", "eV": {"r²SCAN+rVV10": 15.86, "rev-vdW-DF2": 14.82, "RPBE": 13.9}, "agreement": "The slab's 2 methods with dispersion span 1.04 eV, or 7% of r²SCAN+rVV10's value.", "zero_point_term_to_add_eV": {"r²SCAN+rVV10": 0.15}}, {"quantity": "largest rise", "definition": "Each method's own largest rise from one state to a later one, between the reactants and the products, among the states that it calculated. In r²SCAN+rVV10 it's from the path's start to the saddle.", "eV": {"r²SCAN+rVV10": 0.03, "rev-vdW-DF2": 0.0, "RPBE": 0.28}, "agreement": "The slab's 2 methods with dispersion span 0.03 eV.", "zero_point_term_to_add_eV": {"r²SCAN+rVV10": -0.06}}, {"quantity": "adsorption energy", "definition": "The energy of the path's start less that of the reactants apart. It's negative where the gas binds, before it reacts. Only places near the reacting sites were searched.", "eV": {"r²SCAN+rVV10": -0.23, "rev-vdW-DF2": -0.18, "RPBE": 0.16}, "agreement": "The slab's 2 methods with dispersion agree on the sign, and span 0.05 eV, or 22% of r²SCAN+rVV10's value. RPBE, without dispersion, has the opposite sign to r²SCAN+rVV10.", "zero_point_term_to_add_eV": {"r²SCAN+rVV10": -0.01}}, {"quantity": "reaction energy", "definition": "The energy of the path's end less that of the reactants apart. It's negative where the step releases energy. The product is the minimum in which this path ends, and may not be the lowest.", "eV": {"r²SCAN+rVV10": -16.06, "rev-vdW-DF2": -15.03, "RPBE": -13.61}, "agreement": "The slab's 2 methods with dispersion agree on the sign, and span 1.03 eV, or 6% of r²SCAN+rVV10's value. RPBE, without dispersion, has the same sign as r²SCAN+rVV10.", "zero_point_term_to_add_eV": {"r²SCAN+rVV10": -0.21}}, {"quantity": "reaction energy to the lowest product found", "definition": "The energy of splitting into the same fragments, to the lowest product of a separate search over sites and conformers, which a learned potential proposed and DFT relaxed. No path to that product was calculated. This case's series take this value. In it S65 is bonded to F71, Nb52, Nb53, Nb56 and Nb49; F66 is bonded to Nb64, Nb60 and Nb59; F67 is bonded to Nb62, Nb58 and Nb57; F68 is bonded to Nb50, Nb55 and Nb54; F69 is bonded to Nb63, Nb58 and Nb59; F70 is bonded to Nb61, Nb57 and Nb60.", "eV": {"r²SCAN+rVV10": -17.28, "rev-vdW-DF2": -16.1, "RPBE": -14.66}, "agreement": "The slab's 2 methods with dispersion agree on the sign, and span 1.18 eV, or 7% of r²SCAN+rVV10's value. RPBE, without dispersion, has the same sign as r²SCAN+rVV10."}], "rate_constants": {"about": "log₁₀ of rates in s⁻¹ over one saddle at one site, by harmonic transition-state theory. Each takes its method's energies, and r²SCAN+rVV10's quantum vibrations of the atoms that the zero-point terms cover, with those under 50 cm⁻¹ raised to that. The spread is that of the methods with dispersion. It isn't the whole error, since tunnelling, other paths, anharmonic motion and the other atoms' entropy are left out. None is given where a barrier is too low for the theory, or from a molecule that the method binds by under 3kT. They haven't been checked against measurements, and aren't rates of growth or etching.", "tables": [{"of": "From the gas over the saddle. It's for a free site and an ideal gas at 1 Torr, and holds while adsorbed molecules mostly desorb again. None is given where they would mostly fill the site.", "rates": [{"celsius": 600, "log10_per_second": {"r²SCAN+rVV10": 4.3, "rev-vdW-DF2": 4.4, "RPBE": 1.5}, "spread_in_decades": 0.1}]}, {"of": "Backwards from the path's end over the saddle.", "rates": [{"celsius": 25, "log10_per_second": {"r²SCAN+rVV10": -257.7, "rev-vdW-DF2": -240.1, "RPBE": -224.5}, "spread_in_decades": 17.6}, {"celsius": 250, "log10_per_second": {"r²SCAN+rVV10": -141.6, "rev-vdW-DF2": -131.6, "RPBE": -122.8}, "spread_in_decades": 10.0}, {"celsius": 600, "log10_per_second": {"r²SCAN+rVV10": -80.2, "rev-vdW-DF2": -74.2, "RPBE": -68.9}, "spread_in_decades": 6.0}]}]}, "notes": ["In the potential, 5 of the 12 paths that were found reached the product with no saddle."], "states": {"about": "All of these are r²SCAN+rVV10's, unless a key names another method. An atom's number is its place in the cell, and a bonded neighbour is any atom within about 1.3 times the sum of the covalent radii, which at a saddle can be a mere contact. Energies count from the surface before the step, with any arriving gas far away. An imaginary wavenumber is from DFT's curvature along a direction that the optimiser's model gave, so its size is a lower limit. Where a molecule has no bound empty level, its LUMO is a state of its box. A d band's centre is taken from 10 eV below the Fermi level to 5 eV above. The dipole is the whole cell's, and is positive where its positive end is on top.", "in_order": [{"state": "the surface before the step", "is": "a minimum", "bonded_neighbours_Å": {"Nb49": "10 Nb at 2.77 to 3.29", "Nb54": "10 Nb at 2.77 to 3.29"}, "bader_charges_e": {"Nb49": -0.11, "Nb54": -0.11}, "work_function_eV": 4.67, "d_band_centres_from_the_fermi_level_eV": {"Nb49": 0.74, "Nb54": 0.74}, "dipole_e_Å": 0.04}, {"state": "the arriving gas", "is": "a molecule of SF₆", "lengths_Å": {"F66–S65": 1.57}, "bonded_neighbours_Å": {"S65": "F67 1.57, F71 1.57, F69 1.57, F70 1.57, F66 1.57, F68 1.57", "F66": "S65 1.57"}, "bader_charges_e": {"S65": 4.15, "F66": -0.69}, "homo_lumo_gap_eV": {"r²SCAN+rVV10": 8.23}}, {"state": "the path's start", "is": "a minimum", "energy_eV": -0.23, "lengths_Å": {"F66–S65": 1.59, "Nb49–F66": 3.11, "Nb54–S65": 5.04}, "bonded_neighbours_Å": {"Nb49": "10 Nb at 2.77 to 3.30", "Nb54": "10 Nb at 2.76 to 3.30", "S65": "F71 1.57, F69 1.57, F67 1.57, F70 1.57, F66 1.59, F68 1.59", "F66": "S65 1.59"}, "bader_charges_e": {"Nb49": -0.05, "Nb54": -0.11, "S65": 4.1, "F66": -0.72, "sum over the atoms from the gas": -0.11}, "work_function_eV": 4.48, "dipole_e_Å": 0.16}, {"state": "the saddle", "is": "a saddle", "energy_eV": -0.2, "lengths_Å": {"F66–S65": 1.64, "Nb49–F66": 2.65, "Nb54–S65": 4.74}, "imaginary_wavenumber_per_cm": 97, "bonded_neighbours_Å": {"Nb49": "F66 2.65, 10 Nb at 2.80 to 3.31", "Nb54": "10 Nb at 2.75 to 3.31", "S65": "F69 1.57, F71 1.57, F70 1.58, F67 1.58, F66 1.64, F68 1.64", "F66": "S65 1.64, Nb49 2.65"}, "bader_charges_e": {"Nb49": 0.02, "Nb54": -0.1, "S65": 3.88, "F66": -0.7, "sum over the atoms from the gas": -0.25}, "work_function_eV": 4.39, "dipole_e_Å": 0.22, "other_bonds_since_the_reactants": "Nb50–F68 formed"}, {"state": "the path's end", "is": "a minimum", "energy_eV": -16.06, "lengths_Å": {"F66–S65": 3.03, "Nb49–F66": 2.3, "Nb54–S65": 4.09}, "bonded_neighbours_Å": {"Nb49": "F66 2.30, S65 2.40, 10 Nb at 2.81 to 3.42", "Nb54": "F70 2.25, F68 2.28, 10 Nb at 2.78 to 3.31", "S65": "F71 1.72, Nb49 2.40, Nb53 2.40, Nb52 2.41", "F66": "Nb64 2.17, Nb61 2.18, Nb49 2.30"}, "bader_charges_e": {"Nb49": 0.51, "Nb54": 0.42, "S65": -0.41, "F66": -0.78, "sum over the atoms from the gas": -4.91}, "work_function_eV": 5.0, "dipole_e_Å": -0.2, "other_bonds_since_the_reactants": "Nb49–S65, Nb50–F68, Nb51–F67, Nb52–S65, Nb52–F67, Nb53–S65, Nb53–F69, Nb53–F70 and 9 more formed, and S65–F67, S65–F68, S65–F69 and S65–F70 parted"}]}, "structures": {"about": "Positions in Å of the reacting groups and the atoms that hold them, with the vacuum along +z. The minima and saddles are r²SCAN+rVV10's. The slab is periodic in its plane, so two bonded atoms may be printed a cell apart.", "the path's start": "Nb49 3.82 5.36 12.90; Nb50 2.84 8.08 12.90; Nb51 1.91 10.76 12.90; Nb52 4.75 2.69 12.90; Nb53 6.66 5.38 12.90; Nb54 5.72 8.06 12.89; Nb55 4.75 10.77 12.89; Nb56 7.62 2.68 12.90; Nb57 -1.90 5.37 12.90; Nb58 8.55 8.07 12.90; Nb61 0.93 5.38 12.89; Nb64 1.91 2.68 12.89; S65 3.34 6.71 17.12; F66 3.54 5.61 15.99; F67 1.79 6.45 17.09; F68 3.17 7.82 15.99; F69 3.52 5.61 18.22; F70 4.90 6.97 17.12; F71 3.15 7.81 18.22", "the saddle": "Nb49 3.84 5.35 12.95; Nb50 2.82 8.10 12.94; Nb51 1.91 10.75 12.89; Nb52 4.75 2.69 12.89; Nb53 6.67 5.37 12.90; Nb54 5.74 8.06 12.87; Nb55 4.74 10.77 12.89; Nb56 7.63 2.68 12.90; Nb57 -1.89 5.37 12.90; Nb58 8.55 8.08 12.90; Nb61 0.92 5.39 12.87; Nb64 1.91 2.68 12.89; S65 3.32 6.73 16.73; F66 3.53 5.60 15.56; F67 1.76 6.46 16.68; F68 3.14 7.86 15.55; F69 3.51 5.63 17.83; F70 4.89 7.00 16.71; F71 3.12 7.84 17.82", "the path's end": "Nb49 3.66 5.49 13.04; Nb50 2.80 8.16 12.97; Nb51 1.84 10.75 12.93; Nb52 4.76 2.66 13.02; Nb53 6.62 5.40 13.09; Nb54 5.69 8.07 12.94; Nb55 4.85 10.74 12.96; Nb56 7.71 2.64 12.97; Nb57 -1.86 5.37 12.91; Nb58 8.54 8.04 12.96; Nb61 0.83 5.50 12.89; Nb64 1.95 2.72 12.94; S65 5.08 4.41 14.65; F66 2.07 4.41 14.31; F67 6.31 1.52 14.33; F68 4.26 9.12 14.35; F69 8.21 4.41 14.34; F70 7.14 7.15 14.39; F71 5.17 4.50 16.36"}, "notes_on_the_results": {"doubts": ["By the path's end, S65–F67, S65–F68, S65–F69 and S65–F70 parted too. The search didn't ask for that, and the energies include it."]}, "run_times": ["search for the step's paths with the learned potential PET-MAD and D3(BJ) (71 atoms): 2,194 s on 16 vCPUs (AMD EPYC).", "starts for a second search with the learned potential PET-MAD and D3(BJ) (71 atoms): 337 s on 8 vCPUs (AMD EPYC).", "searches for saddles and their ends with a learned potential, and not DFT (71 atoms): 123 s on one shared H100.", "single points on a second search's paths with the learned potential PET-MAD and D3(BJ) (71 atoms): 56 s on 4 vCPUs (AMD EPYC).", "r²SCAN+rVV10 relaxation, with the learned potential PET-MAD choosing the steps, 5 runs (64 to 71 atoms): 190 to 781 s each on 16 vCPUs (AMD EPYC 9755, Intel Xeon, Intel Xeon 6975P-C).", "r²SCAN+rVV10 single point, with a search for lower electronic states, 8 runs (64 to 71 atoms): 893 to 2,818 s each on 16 vCPUs (AMD EPYC, AMD EPYC 9755, Intel Xeon, Intel Xeon Platinum 8259CL).", "r²SCAN+rVV10 relaxation of a molecule in the DFT code, with the learned potential PET-MAD choosing the steps (7 atoms): 19 s on 8 vCPUs (AMD EPYC).", "r²SCAN+rVV10 single point of a molecule in the DFT code, with a search for lower electronic states (7 atoms): 17 s on 8 vCPUs (AMD EPYC).", "r²SCAN+rVV10 search for saddles and their ends in the DFT code, with the learned potential PET-MAD choosing the steps (71 atoms): 3,705 s on 16 vCPUs (AMD EPYC).", "rev-vdW-DF2 single point, with a search for lower electronic states, 2 runs (64 to 71 atoms): 442 to 604 s each on 16 vCPUs (AMD EPYC, Intel Xeon 6975P-C).", "RPBE single point, with a search for lower electronic states, 2 runs (64 to 71 atoms): 439 to 666 s each on 16 vCPUs (AMD EPYC, Intel Xeon 6975P-C).", "rev-vdW-DF2 single point of a molecule in the DFT code, with a search for lower electronic states (7 atoms): 13 s on 8 vCPUs (AMD EPYC).", "RPBE single point of a molecule in the DFT code, with a search for lower electronic states (7 atoms): 8 s on 8 vCPUs (AMD EPYC).", "rev-vdW-DF2 single points on 3 structures in the DFT code, with a search for lower electronic states (71 atoms): 3,437 s on 16 vCPUs (Intel Xeon Platinum 8259CL).", "RPBE single points on 3 structures in the DFT code, with a search for lower electronic states (71 atoms): 1,018 s on 16 vCPUs (AMD EPYC).", "r²SCAN+rVV10 force constants by finite differences in the DFT code, 4 runs (64 to 71 atoms): 1,065 to 8,665 s each on 16 vCPUs (AMD EPYC, Intel Xeon).", "r²SCAN+rVV10 force constants by finite differences in the DFT code (7 atoms): 94 s on 8 vCPUs (AMD EPYC)."]}